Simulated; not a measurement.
{"material": "ZrO2 with Be on 3.12% of the cation sites and compensating vacancies on 1.56% of the O sites, as a (001) film at 0% biaxial strain", "wanted": "its permittivity, stiffness and piezoelectric constants", "series": ["ZrO2 with 1 X on cation sites and 1 anion vacancy, in a cell of 32 formula units, as a (001) film at 0% strain: the element X changes", "Fluorite oxides with 1 Be on cation sites and 1 anion vacancy, in a cell of 32 formula units, as a (001) film at 0% strain: the host changes", "ZrO2 with 1 Be on cation sites and 1 anion vacancy, in a cell of 32 formula units, as a (001) film: the strain changes"], "method": "Plane-wave PAW DFT in our DFT code, at 0 K, in a neutral periodic cell of 32 formula units, Zr31BeO63, with a smooth cutoff centred at 570 eV (510 in HSE06). Structures were searched with the learned potential PET-MAD, and relaxed on the forces of r²SCAN+rVV10. The cations are in one fixed quasi-random arrangement. Vacancies and guest anions are on the lowest sites that a search of each stress-free phase found. The search for the tetragonal phase leans against forms in which Hf and Zr lose their eighth bond, so such a form can lie lower. The film is a bulk cell with no surfaces, whose plane is held at this strain from the same composition's stress-free polar phase (positive is tensile). It can stretch and shear out of that plane. The other phases are clamped to that plane, each in the lowest of the orientations that fit it best. One that wasn't found may last in an orientation that fits less well. Values in r²SCAN, PBEsol and LDA are each relaxed again in that functional, on its own lattice. Gaps are between the last filled and the first empty level on four k-points that include Γ, after a search for lower electronic states, and HSE06's are on the r²SCAN+rVV10 structures. Optical permittivities and Born charges are by perturbation theory, on k-points that our DFT code refines. The ions' harmonic response, the stiffness and the Berry phases are by finite differences on the k-point (¼, ¼, ¼).", "definitions": "Permittivities are relative and at fixed strain, stiffnesses are at fixed field, and piezoelectric constants are the proper ones. All are those of one domain, with no part from moving walls, hopping defects or a change of phase. Axes 1, 2 and 3 are x, y and z, which lie along or near each cell's a, b and c. In the polar phase a is the long axis, and c points along the polarisation as counted from the fluorite structure. The tetragonal phase has a cell like the fluorite's, and its fourfold axis is that of its largest shift, which is usually a. d33f is along the normal of the film, with the plane across it clamped. A mean is a third of the trace. Stiffnesses are the slopes of the stress in the strained state, and C13 is that of σ3. The effective polar frequency is that at which one vibration with all the Born charges' strength would give the ions' part of the permittivity. The shifts are means along axis 3, for a field or a strain along it, and linearity is tested only there. Coordinations are Hoppe's effective ones.", "known_errors": ["Mean errors of r²SCAN+rVV10 against measurements at room temperature, with marks that were set beforehand: monoclinic and polar fluorites' static permittivity, 17% on 4 values (mark 25%); bulk yttria-stabilised zirconia's static permittivity, 21% on 4 values (mark 20%) and 44% on 1 change with doping, which misses; doped tetragonal and cubic films' static permittivity, 41% on 6 values (mark 25%), which misses; yttria-stabilised zirconia's optical permittivity, 9% on 1 value (mark 10%).", "For HfO2 and its alloys alone, the sizes were off by these amounts: static permittivity −31 to +145% (8 values).", "For ZrO2 and its alloys alone, the sizes were off by these amounts: static permittivity −11 to +27% (6 values); optical permittivity +9% (1 value).", "Laboratories differ by up to about half on these permittivities. Stiffnesses, piezoelectric constants, strained films and uncompensated vacancies weren't checked against measurements.", "Against denser k-meshes, in one or two doped cells, the semilocal permittivities, stiffnesses and e33 moved by 0.2% at most, and the shears' e by under 2%, but the one k-point splits tetragonal HfO2's two equal principal values by up to 6%.", "In 16 polar cells VASP, along our DFT code's patterns of shifts, differed on average by 2.9% in the ions' part of ε33, 3.7% in e33 and 0.6% in C33.", "In 3 doped hafnias, the standard deviation between two or three quasi-random arrangements was 0 to 2% in the monoclinic phase's mean static permittivity, 1 to 5% in the polar one's, 18 to 39% in the tetragonal one's and 7 to 43% in e33.", "In 5 doped zirconias, the standard deviation between two or three quasi-random arrangements was 0 to 1% in the monoclinic phase's mean static permittivity, 1 to 10% in the polar one's, 2 to 7% in the tetragonal one's and 3 to 32% in e33."], "doubts": ["Some of these results are doubtful; see the notes after them."], "phases": {"polar orthorhombic (Pca2₁)": {"mean_static_permittivity": {"r²SCAN+rVV10": 26.4, "r²SCAN": 27.8, "PBEsol": 27.3, "LDA": 25.3}, "static_permittivity_normal_to_the_film": {"r²SCAN+rVV10": 30.6, "r²SCAN": 32.5, "PBEsol": 30.5, "LDA": 28.1}, "static_permittivity_11_22_33": {"r²SCAN+rVV10": [21.5, 27.1, 30.6], "r²SCAN": [22.3, 28.4, 32.5], "PBEsol": [22.7, 28.8, 30.5], "LDA": [21.3, 26.6, 28.1]}, "mean_optical_permittivity": {"r²SCAN+rVV10": 4.97, "r²SCAN": 4.94, "PBEsol": 5.41, "LDA": 5.39}, "e33_C_per_m2": {"r²SCAN+rVV10": -2.4, "r²SCAN": -2.23, "PBEsol": -1.95, "LDA": -2.05}, "e31_C_per_m2": {"r²SCAN+rVV10": -1.44, "r²SCAN": -1.72, "PBEsol": -1.39, "LDA": -0.99}, "e32_C_per_m2": {"r²SCAN+rVV10": -2.29, "r²SCAN": -2.33, "PBEsol": -1.9, "LDA": -1.75}, "e15_C_per_m2": {"r²SCAN+rVV10": 0.03, "r²SCAN": 0.1, "PBEsol": 0.01, "LDA": 0.05}, "e24_C_per_m2": {"r²SCAN+rVV10": 0.76, "r²SCAN": 0.77, "PBEsol": 0.76, "LDA": 0.77}, "d33f_pm_per_V": {"r²SCAN+rVV10": -7.54, "r²SCAN": -7.33, "PBEsol": -5.95, "LDA": -5.89}, "C11_C22_C33_GPa": {"r²SCAN+rVV10": [345, 359, 343], "r²SCAN": [321, 358, 352], "PBEsol": [334, 354, 345], "LDA": [370, 374, 358]}, "C23_C13_C12_GPa": {"r²SCAN+rVV10": [109, 109, 140], "r²SCAN": [110, 100, 128], "PBEsol": [116, 109, 135], "LDA": [126, 127, 154]}, "C44_C55_C66_GPa": {"r²SCAN+rVV10": [80, 72, 113], "r²SCAN": [77, 59, 106], "PBEsol": [75, 67, 105], "LDA": [79, 78, 114]}, "gap_eV": {"r²SCAN+rVV10": 4.03, "r²SCAN": 4.14, "PBEsol": 3.66, "LDA": 3.65, "HSE06": 5.18}, "lattice_constants_A": {"r²SCAN+rVV10": [5.27, 5.077, 5.074], "r²SCAN": [5.286, 5.089, 5.091], "PBEsol": [5.253, 5.069, 5.066], "LDA": [5.208, 5.034, 5.027]}, "what_explains_them_in_r²SCAN+rVV10": {"angles_deg": [90.5, 90.1, 90.0], "volume_per_cation_site_A3": 33.94, "density_g_per_cm3": 5.879, "by_element": {"Be": {"coordination": 3.0, "bond_A": 1.564, "bader_charge_e": 1.76, "mean_born_charge_e": 1.99, "shift_against_O_pm_per_MV_per_cm": 0.02, "shift_against_O_pm_per_percent_of_strain": 0.12}, "Zr": {"coordination": 6.6, "bond_A": 2.141, "bader_charge_e": 2.69, "mean_born_charge_e": 5.36, "shift_against_O_pm_per_MV_per_cm": 1.11, "shift_against_O_pm_per_percent_of_strain": -1.64}, "O": {"coordination": 3.3, "bond_A": 2.114, "bader_charge_e": -1.35, "mean_born_charge_e": -2.67}}, "mean_stress_in_the_plane_GPa": 0.0, "anions'_mean_polar_shift_A": 0.262, "vacancies'_and_guest_anions'_sites": [{"what": "anion vacancy", "bonded_sites": ["Be", "Zr", "Zr", "Zr"], "nearest_dopant_A": 2.2}], "effective_polar_frequency_per_cm": 294, "ions'_part_of_the_permittivity_33": {"linear": 25.6, "between fields of ±1 MV/cm": 25.9}, "with_the_ions_clamped": {"e33_C_per_m2": 0.63, "C33_GPa": 422}, "ions'_part_of_e33_C_per_m2": {"linear": -3.02, "between strains of ±0.5%": -3.02}}}, "tetragonal (P4₂/nmc)": {"orientation": "It has its fourfold axis in the film's plane.", "mean_static_permittivity": {"r²SCAN+rVV10": 44.7, "r²SCAN": 33.7, "PBEsol": 43.6, "LDA": 43.1}, "static_permittivity_normal_to_the_film": {"r²SCAN+rVV10": 52.1, "r²SCAN": 41.4, "PBEsol": 51.2, "LDA": 51.9}, "static_permittivity's_principal_values": {"r²SCAN+rVV10": [19.5, 48.1, 66.7], "r²SCAN": [18.4, 38.3, 44.4], "PBEsol": [20.9, 48.8, 61.1], "LDA": [20.5, 45.5, 63.4]}, "mean_optical_permittivity": {"r²SCAN+rVV10": 4.97, "r²SCAN": 4.91, "PBEsol": 5.42, "LDA": 5.43}, "gap_eV": {"r²SCAN+rVV10": 4.45, "r²SCAN": 4.6, "PBEsol": 3.96, "LDA": 3.99, "HSE06": 5.6}, "lattice_constants_A": {"r²SCAN+rVV10": [5.27, 5.077, 5.072], "r²SCAN": [5.286, 5.089, 5.098], "PBEsol": [5.253, 5.069, 5.06], "LDA": [5.208, 5.034, 5.015]}, "share_of_Hf_and_Zr_with_eight_bonds_of_those_that_vacancies_allow": {"r²SCAN+rVV10": 0.77, "r²SCAN": 0.55, "PBEsol": 0.66, "LDA": 0.88}, "what_explains_them_in_r²SCAN+rVV10": {"angles_deg": [90.6, 89.2, 90.0], "volume_per_cation_site_A3": 33.92, "density_g_per_cm3": 5.882, "by_element": {"Be": {"coordination": 3.9, "bond_A": 1.674, "bader_charge_e": 1.77, "mean_born_charge_e": 2.06, "shift_against_O_pm_per_MV_per_cm": -0.41}, "Zr": {"coordination": 6.4, "bond_A": 2.142, "bader_charge_e": 2.69, "mean_born_charge_e": 5.37, "shift_against_O_pm_per_MV_per_cm": 2.15}, "O": {"coordination": 3.1, "bond_A": 2.117, "bader_charge_e": -1.35, "mean_born_charge_e": -2.67}}, "mean_stress_in_the_plane_GPa": 2.1, "anions'_mean_tetragonal_shift_along_a_b_c_A": [0.3, 0.03, 0.03], "vacancies'_and_guest_anions'_sites": [{"what": "anion vacancy", "bonded_sites": ["Be", "Zr", "Zr", "Zr"], "nearest_dopant_A": 2.1}], "effective_polar_frequency_per_cm": 215, "ions'_part_of_the_permittivity_33": {"linear": 47.0, "between fields of ±1 MV/cm": 50.2}}}, "monoclinic (P2₁/c)": {"orientation": "It has its long axis (when stress-free) along the film's normal and its twofold axis in the film's plane.", "mean_static_permittivity": {"r²SCAN+rVV10": 19.6, "r²SCAN": 20.0, "PBEsol": 20.4, "LDA": 19.2}, "static_permittivity_normal_to_the_film": {"r²SCAN+rVV10": 16.3, "r²SCAN": 16.7, "PBEsol": 16.9, "LDA": 16.0}, "static_permittivity's_principal_values": {"r²SCAN+rVV10": [16.1, 21.3, 21.5], "r²SCAN": [16.5, 21.7, 21.9], "PBEsol": [16.7, 22.1, 22.4], "LDA": [15.8, 20.6, 21.2]}, "mean_optical_permittivity": {"r²SCAN+rVV10": 4.83, "r²SCAN": 4.79, "PBEsol": 5.23, "LDA": 5.22}, "gap_eV": {"r²SCAN+rVV10": 4.0, "r²SCAN": 4.07, "PBEsol": 3.59, "LDA": 3.56, "HSE06": 5.14}, "lattice_constants_A": {"r²SCAN+rVV10": [5.27, 5.077, 5.278], "r²SCAN": [5.286, 5.089, 5.308], "PBEsol": [5.253, 5.069, 5.282], "LDA": [5.208, 5.034, 5.236]}, "what_explains_them_in_r²SCAN+rVV10": {"angles_deg": [98.7, 90.1, 90.0], "volume_per_cation_site_A3": 34.9, "density_g_per_cm3": 5.717, "by_element": {"Be": {"coordination": 3.0, "bond_A": 1.57, "bader_charge_e": 1.76, "mean_born_charge_e": 2.02, "shift_against_O_pm_per_MV_per_cm": 0.37}, "Zr": {"coordination": 6.6, "bond_A": 2.139, "bader_charge_e": 2.68, "mean_born_charge_e": 5.27, "shift_against_O_pm_per_MV_per_cm": 0.48}, "O": {"coordination": 3.3, "bond_A": 2.111, "bader_charge_e": -1.35, "mean_born_charge_e": -2.63}}, "mean_stress_in_the_plane_GPa": 0.4, "vacancies'_and_guest_anions'_sites": [{"what": "anion vacancy", "bonded_sites": ["Be", "Zr", "Zr"], "nearest_dopant_A": 2.0}], "effective_polar_frequency_per_cm": 348, "ions'_part_of_the_permittivity_33": {"linear": 11.7, "between fields of ±1 MV/cm": 11.7}}}}, "r²SCAN+rVV10_structure_of_the_polar_phase": {"cell_A": [[10.539, 0.0, 0.0], [0.0, 10.154, 0.0], [-0.026, -0.089, 10.148]], "fractional_positions": {"Be": "0.9536 0.0887 0.9907", "Zr": "0.9852 0.9915 0.5031; 0.9976 0.7394 0.7391; 0.0162 0.7602 0.2454; 0.9843 0.4846 0.0048; 0.9841 0.4885 0.4970; 0.0143 0.2565 0.7509; 0.0158 0.2514 0.2479; 0.7719 0.9874 0.7584; 0.7725 0.9843 0.2439; 0.7394 0.7572 0.0017; 0.7370 0.7590 0.5007; 0.7650 0.4865 0.7534; 0.7660 0.4904 0.2492; 0.7312 0.2558 0.0016; 0.7373 0.2537 0.4986; 0.4833 0.9886 0.0016; 0.4914 0.9891 0.4963; 0.5164 0.7549 0.7490; 0.5175 0.7544 0.2509; 0.4859 0.4875 0.0048; 0.4868 0.4896 0.5005; 0.5172 0.2579 0.7488; 0.5164 0.2532 0.2517; 0.2746 0.0026 0.7392; 0.2652 0.9860 0.2491; 0.2405 0.7465 0.0074; 0.2361 0.7582 0.5041; 0.2636 0.4945 0.7541; 0.2646 0.4883 0.2549; 0.2347 0.2534 0.0014; 0.2342 0.2600 0.5000", "O": "0.8672 0.8396 0.8656; 0.8843 0.8596 0.6212; 0.8686 0.8579 0.3778; 0.8726 0.8364 0.1327; 0.9343 0.5761 0.8227; 0.8254 0.5984 0.5826; 0.9336 0.5897 0.3198; 0.8147 0.5807 0.0655; 0.8646 0.3482 0.8756; 0.8861 0.3564 0.6237; 0.8653 0.3565 0.3747; 0.8834 0.3515 0.1266; 0.9385 0.0898 0.8356; 0.8226 0.0944 0.5825; 0.9331 0.0907 0.3272; 0.8240 0.0902 0.0674; 0.6129 0.8884 0.8748; 0.6386 0.8937 0.6257; 0.6195 0.8898 0.3735; 0.6330 0.8945 0.1231; 0.6794 0.6524 0.8198; 0.5693 0.6575 0.5727; 0.6844 0.6552 0.3253; 0.5701 0.6545 0.0751; 0.6142 0.3915 0.8751; 0.6368 0.3920 0.6236; 0.6159 0.3902 0.3751; 0.6331 0.3901 0.1258; 0.6835 0.1560 0.8219; 0.5681 0.1593 0.5686; 0.6854 0.1544 0.3201; 0.5678 0.1562 0.0710; 0.3469 0.8673 0.8763; 0.3893 0.8586 0.6234; 0.3672 0.8525 0.3751; 0.3903 0.8515 0.1239; 0.4240 0.5992 0.8324; 0.3194 0.5938 0.5781; 0.4348 0.5874 0.3241; 0.3199 0.5858 0.0789; 0.3642 0.3584 0.8756; 0.3839 0.3591 0.6275; 0.3662 0.3541 0.3773; 0.3856 0.3528 0.1266; 0.4374 0.0933 0.8213; 0.3223 0.0917 0.5654; 0.4362 0.0851 0.3186; 0.3175 0.0887 0.0734; 0.1315 0.8900 0.6491; 0.1185 0.8933 0.3822; 0.1462 0.8770 0.1261; 0.1717 0.6724 0.8246; 0.0683 0.6576 0.5655; 0.1855 0.6553 0.3268; 0.0697 0.6491 0.0744; 0.1162 0.3924 0.8745; 0.1349 0.3955 0.6249; 0.1155 0.3884 0.3752; 0.1362 0.3886 0.1265; 0.1842 0.1569 0.8205; 0.0722 0.1571 0.5746; 0.1843 0.1560 0.3197; 0.0625 0.1589 0.0643"}}, "notes_on_the_results": {"doubts": ["In r²SCAN+rVV10, r²SCAN and PBEsol the tetragonal cell has distorted with the cell's own period, and only 55 to 77% of the Hf and Zr that could have eight bonds keep them. That can halve its permittivity."]}, "run_times": ["one phase's search with PET-MAD, and its r²SCAN+rVV10 relaxations in our DFT code, 6 runs (95 atoms): 402 to 1,443 s each on 8 vCPUs (AMD EPYC).", "one phase's r²SCAN+rVV10 relaxations in our DFT code as a clamped film, with starts and steps from PET-MAD, 3 runs (95 atoms): 391 to 524 s each on 8 vCPUs (AMD EPYC, Intel Xeon).", "r²SCAN+rVV10 relaxations and responses to fields and strains, for 3 phases, in our DFT code (95 atoms): 3,783 s on 16 vCPUs (Intel Xeon 6975P-C).", "the phases relaxed again in r²SCAN, in our DFT code, with steps from PET-MAD (95 atoms): 473 s on 8 vCPUs (Intel Xeon).", "r²SCAN relaxations and responses to fields and strains, for 3 phases, in our DFT code (95 atoms): 1,276 s on 16 vCPUs (AMD EPYC).", "the phases relaxed again in PBEsol, in our DFT code, with steps from PET-MAD (95 atoms): 174 s on 8 vCPUs (AMD EPYC).", "PBEsol relaxations and responses to fields and strains, for 3 phases, in our DFT code (95 atoms): 762 s on 16 vCPUs (AMD EPYC).", "the phases relaxed again in LDA, in our DFT code, with steps from PET-MAD (95 atoms): 317 s on 8 vCPUs (Intel Xeon).", "LDA relaxations and responses to fields and strains, for 3 phases, in our DFT code (95 atoms): 723 s on 16 vCPUs (AMD EPYC).", "HSE06 single points in our DFT code, with a search for lower electronic states (95 atoms): 25 s on one H100."]}